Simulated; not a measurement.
{"material": "amorphous Zr₇₇Al₁₂Ti₁₁ oxide", "family": "amorphous high-κ oxides", "design": {"base": "Zr", "second": "Ti", "second_percent": 11, "third": "Al", "third_percent": 12, "fourth": null, "fourth_percent": 0, "nitrogen": 0}, "nominal_atomic_percent": {"Al": 4.08, "O": 65.99, "Ti": 3.74, "Zr": 26.19}, "method": "One cell of this glass, which learned potentials quenched from the melt and DFT then relaxed. One cell's values scatter about the glass's. Springs kept the hot anions from pairing. So fast a quench leaves more disorder than a real glass has, and the composition may really crystallise or unmix. VASP then calculated the cells in r²SCAN+rVV10 at one k-point, without spin. A learned potential proposes how the ions follow a strain or a field, and directions in which it slides are pinned. That can leave one cell's modulus a fifth too high. The moduli are Voigt's averages, an upper bound. Neighbours are counted within 1.32 times the cation's usual distance to its three nearest anions, and their means are over the cations. The mean bond length averages each kind of bond's median. The formation energy is from the elements' crystals and molecules, with no correction. The electrons' responses are plain r²SCAN's. The spectrum is of independent electrons on a finer mesh, with the empty bands raised by HSE06's shift. Tauc's line is fitted where α is 30,000 to 200,000 per cm, and no gap is given where it ends well below the cells' lowest transitions. The index is at 633 nm, from ε∞ in a finite field, with that spectrum's dispersion.", "check_against_measurements": {"summary": "Against measurements on dense films and bulk glasses of oxides and oxynitrides, this method's mean error, and its root-mean-square error in a change, were: density 1% low and 5% (45 cases); Young's modulus 18% low and 21% (29 cases); index 1% high and 3% (34 cases); dielectric constant κ 3% low and 37% (76 cases); Tauc gap 13% low and 23% (31 cases, and 1 with no value). Over amorphous materials of all sorts, they were 1% high and 2% for 50 bond lengths, and 1% high and 13% for 53 coordination numbers. No formation energy or thermal conductivity was compared.", "properties": {"density": {"bar": "met", "least_change_taken_as_resolved": "12%"}, "Young's modulus": {"bar": "missed, with an error in a change of 21% (23% among films), against a bar of 11% and 64% for predicting no change", "least_change_taken_as_resolved": "26%"}, "refractive index": {"bar": "missed, with an error in a change of 4.1% among films, against a bar of 3.5% and 19% for predicting no change", "least_change_taken_as_resolved": "7%"}, "dielectric constant κ": {"bar": "missed, with an error in a change of 37% (45% among films), against a bar of 15% and 90% for predicting no change", "least_change_taken_as_resolved": "57%"}, "Tauc gap": {"bar": "missed, with an error in a change of 23%, against a bar of 9% and 39% for predicting no change", "least_change_taken_as_resolved": "26%"}, "mean bond length": {"bar": "missed, with an error in a change of 2.7% among films, against a bar of 2% and 22% for predicting no change", "least_change_taken_as_resolved": "4%"}, "mean coordination number": {"bar": "missed, with an error in a change of 13% (15% among films), against a bar of 10% and 69% for predicting no change", "least_change_taken_as_resolved": "17%"}}}, "known_limit": "In the comparison with measurements, five of nine films with much La or Zr had a calculated κ of 1.6 to 1.8 times the measured one, though two of LaLuO₃ had a third too little. So a rise in κ that comes from adding either may not be real.", "atoms_in_the_cell": {"Al": 4, "O": 66, "Ti": 4, "Zr": 26}, "density_g_per_cm3": 5.183, "youngs_modulus_gpa": 149.533, "mean_coordination": 6.294, "mean_bond_length_angstrom": 2.091, "formation_energy_ev_per_atom": -3.566, "static_dielectric_constant": 23.931, "refractive_index": 2.19, "tauc_gap_ev": 4.591, "bulk_modulus_gpa": 149.313, "shear_modulus_gpa": 56.085, "electronic_dielectric_constant": 4.621, "hse06_gap_between_levels_at_gamma_ev": 4.632, "failures": [], "structure_from_the_learned_potential": {"cubic_cell_side_angstrom": 10.62, "positions_angstrom": {"Al": [[9.306, 8.417, 7.183], [5.612, 8.632, 8.108], [0.323, 10.109, 10.256], [1.743, 3.426, 6.929]], "O": [[6.631, 4.208, 0.632], [10.071, 1.746, 8.39], [3.688, 6.024, 5.051], [6.889, 10.025, 0.586], [10.17, 4.281, 8.873], [4.76, 1.83, 10.191], [0.755, 6.698, 2.482], [6.938, 0.047, 4.641], [4.066, 4.774, 0.41], [2.635, 4.894, 3.016], [4.914, 1.186, 6.858], [8.638, 7.394, 0.514], [1.539, 3.72, 0.476], [5.531, 4.272, 5.994], [8.851, 6.64, 3.263], [1.0, 6.139, 10.298], [8.544, 1.833, 3.405], [7.583, 5.415, 8.869], [2.885, 8.686, 6.207], [8.285, 4.473, 6.325], [1.234, 1.02, 10.238], [9.686, 7.723, 8.806], [3.597, 10.039, 0.673], [0.492, 8.824, 0.845], [3.16, 3.106, 5.915], [9.331, 10.2, 2.362], [6.59, 6.992, 4.986], [4.125, 9.735, 8.424], [0.262, 2.855, 6.198], [3.968, 10.507, 4.752], [6.116, 6.643, 1.316], [5.141, 6.98, 7.356], [9.268, 10.245, 9.895], [4.702, 4.652, 8.704], [5.678, 9.406, 6.459], [1.49, 0.751, 2.2], [5.262, 10.185, 2.635], [3.904, 2.288, 2.905], [2.27, 9.05, 3.469], [1.984, 5.14, 7.406], [10.544, 4.947, 4.398], [0.41, 0.348, 4.7], [5.826, 7.93, 9.849], [7.432, 7.99, 7.806], [8.573, 1.873, 6.203], [9.658, 4.592, 0.945], [9.789, 1.838, 1.223], [4.741, 7.669, 3.281], [6.642, 1.824, 1.53], [1.677, 9.434, 9.304], [9.102, 6.949, 6.191], [10.223, 8.533, 4.163], [6.728, 2.325, 8.053], [7.132, 8.599, 2.833], [2.584, 2.928, 8.5], [3.095, 6.818, 9.031], [0.2, 2.904, 3.28], [8.298, 2.607, 10.035], [1.366, 7.097, 5.134], [3.396, 7.466, 1.295], [2.097, 0.608, 7.149], [6.698, 10.319, 8.672], [5.454, 4.511, 3.017], [7.996, 4.328, 3.351], [8.712, 10.095, 6.941], [0.292, 9.189, 6.717]], "Ti": [[10.546, 1.059, 2.913], [10.142, 6.67, 4.703], [1.152, 9.074, 5.05], [3.614, 10.42, 6.621]], "Zr": [[10.61, 2.63, 10.219], [3.32, 0.254, 2.86], [2.601, 4.781, 9.535], [2.087, 7.859, 10.494], [5.291, 8.548, 1.308], [9.672, 8.195, 2.183], [3.1, 0.423, 9.605], [9.269, 3.336, 4.763], [8.62, 3.224, 7.932], [4.724, 3.131, 7.399], [6.723, 1.245, 10.028], [5.685, 9.006, 4.49], [6.863, 6.172, 3.136], [0.769, 4.626, 2.285], [8.251, 3.208, 1.659], [9.635, 5.984, 9.862], [10.468, 0.69, 6.699], [5.85, 5.705, 10.078], [2.754, 7.014, 3.35], [3.117, 6.798, 6.882], [4.915, 3.27, 1.404], [7.4, 0.162, 2.651], [7.053, 6.155, 6.758], [7.972, 8.799, 9.736], [4.039, 4.134, 4.408], [6.957, 0.536, 6.687]]}}, "structure_relaxed_by_dft": {"cubic_cell_side_angstrom": 10.609, "positions_angstrom": {"Al": [[9.317, 8.414, 7.178], [5.605, 8.637, 8.114], [0.313, 10.106, 10.26], [1.742, 3.403, 6.924]], "O": [[6.619, 4.204, 0.612], [10.064, 1.751, 8.381], [3.685, 6.013, 5.043], [6.882, 10.02, 0.588], [10.172, 4.28, 8.858], [4.753, 1.837, 10.153], [0.745, 6.686, 2.482], [6.928, 0.039, 4.646], [4.059, 4.794, 0.411], [2.638, 4.884, 3.009], [4.914, 1.172, 6.84], [8.622, 7.38, 0.514], [1.537, 3.711, 0.469], [5.528, 4.24, 5.983], [8.844, 6.627, 3.278], [0.997, 6.133, 10.29], [8.507, 1.83, 3.407], [7.582, 5.401, 8.847], [2.899, 8.658, 6.203], [8.279, 4.481, 6.31], [1.228, 1.022, 10.249], [9.692, 7.73, 8.804], [3.59, 10.065, 0.685], [0.478, 8.812, 0.846], [3.157, 3.091, 5.912], [9.315, 10.186, 2.38], [6.588, 6.994, 4.98], [4.111, 9.728, 8.423], [0.259, 2.845, 6.189], [3.958, 10.485, 4.747], [6.104, 6.637, 1.305], [5.153, 6.963, 7.379], [9.25, 10.264, 9.89], [4.685, 4.64, 8.691], [5.665, 9.384, 6.462], [1.475, 0.743, 2.21], [5.266, 10.174, 2.641], [3.909, 2.283, 2.898], [2.273, 9.041, 3.471], [1.998, 5.113, 7.406], [10.55, 4.933, 4.405], [0.405, 0.344, 4.694], [5.82, 7.937, 9.84], [7.433, 7.988, 7.806], [8.556, 1.881, 6.198], [9.65, 4.582, 0.933], [9.747, 1.811, 1.216], [4.751, 7.645, 3.268], [6.624, 1.83, 1.518], [1.661, 9.438, 9.294], [9.101, 6.952, 6.188], [10.223, 8.519, 4.158], [6.717, 2.326, 8.047], [7.138, 8.58, 2.824], [2.586, 2.896, 8.497], [3.099, 6.808, 9.026], [0.153, 2.906, 3.246], [8.294, 2.621, 10.018], [1.368, 7.092, 5.118], [3.385, 7.477, 1.288], [2.095, 0.605, 7.129], [6.68, 10.3, 8.66], [5.446, 4.514, 3.003], [7.977, 4.327, 3.345], [8.714, 10.083, 6.938], [0.309, 9.178, 6.713]], "Ti": [[10.517, 1.047, 2.914], [10.138, 6.648, 4.696], [1.158, 9.054, 5.042], [3.616, 10.397, 6.607]], "Zr": [[10.579, 2.62, 10.208], [3.318, 0.258, 2.846], [2.592, 4.766, 9.531], [2.079, 7.859, 10.464], [5.285, 8.543, 1.297], [9.649, 8.185, 2.188], [3.084, 0.456, 9.587], [9.241, 3.329, 4.758], [8.607, 3.24, 7.924], [4.719, 3.109, 7.407], [6.721, 1.245, 10.014], [5.687, 8.982, 4.488], [6.851, 6.171, 3.124], [0.777, 4.622, 2.284], [8.245, 3.211, 1.652], [9.626, 5.977, 9.852], [10.463, 0.69, 6.692], [5.834, 5.709, 10.054], [2.763, 7.005, 3.329], [3.135, 6.775, 6.882], [4.908, 3.278, 1.398], [7.378, 0.172, 2.653], [7.07, 6.168, 6.757], [7.974, 8.797, 9.724], [4.054, 4.12, 4.418], [6.953, 0.532, 6.678]]}}, "run_times": ["melt and quench on the learned potential PET-MAD-S 1.6 (with VASP's single points, to correct its pressure), 6 runs (97 to 100 atoms): 4,218 to 11,556 s each on 4 vCPUs (AMD EPYC, Intel Xeon).", "r²SCAN+rVV10 relaxation in VASP, 6 runs (97 to 100 atoms): 333 to 1,031 s each on 16 vCPUs (AMD EPYC, Intel Xeon).", "r²SCAN response to a field in VASP, 4 runs (97 to 100 atoms): 1,311 to 2,063 s each on 16 vCPUs (AMD EPYC).", "r²SCAN+rVV10 force constants in VASP, 4 runs (97 to 100 atoms): 456 to 852 s each on 16 vCPUs (AMD EPYC, Intel Xeon).", "r²SCAN+rVV10 elastic constants in VASP, 6 runs (97 to 100 atoms): 787 to 1,292 s each on 16 vCPUs (AMD EPYC, Intel Xeon).", "HSE06 levels in VASP, 4 runs (97 to 100 atoms): 191 to 295 s each on 16 vCPUs (AMD EPYC, Intel Xeon).", "r²SCAN optical spectrum in VASP, 4 runs (97 to 100 atoms): 768 to 1,316 s each on 16 vCPUs (AMD EPYC)."]}